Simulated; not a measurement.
{"formula": "C6H14F2MoN2O4", "space_group": "C2/c", "property": "effective masses", "method": {"name": "r²SCAN+rVV10 without spin–orbit coupling or phonons, as the bare bands' conductivity masses, averaged over each edge's carriers at 300 K", "program": "The DFT code and BoltzTraP2 26.3.1"}, "notes": ["A carrier's mass is the harmonic mean over directions.", "The distance to the next band is the least at one k-point, among the states within 0.1 eV of the edge.", "A density-of-states mass gives the effective density of states at 300 K, and can lie under the conductivity mass where a band isn't parabolic.", "Values are capped at 50 mₑ. A heavier mass is only rough, and the interpolation's noise can make it far too light.", "Coordinates of k are in the reciprocal axes of the conventional cell.", "The remaining notes are on the crystal's structure and ground state.", "In a crystal of molecules, the gap in r²SCAN+rVV10 was typically 35 to 45% narrower than by G₀W₀ in our tests."], "structure": {"cell": {"a": 12.026, "b": 7.845, "c": 11.356, "beta": 100.54}, "sites": [["N", "8f", 0.1314, 0.0902, 0.0301], ["H", "8f", 0.076, 0.3371, 0.0169], ["H", "8f", 0.1245, 0.2148, 0.1916], ["H", "8f", 0.0919, 0.0075, 0.6887], ["H", "8f", 0.1503, 0.1728, 0.5318], ["H", "8f", 0.1005, 0.0834, 0.3882], ["H", "8f", 0.2336, 0.0609, 0.1989], ["H", "8f", 0.255, 0.4376, 0.5442], ["Mo", "4e", 0, 0.5473, 0.25], ["C", "8f", 0.0955, 0.2258, 0.9661], ["C", "8f", 0.1461, 0.0902, 0.1601], ["C", "8f", 0.1586, 0.0665, 0.4726], ["O", "8f", 0.0814, 0.4145, 0.3487], ["O", "8f", 0.0834, 0.2289, 0.8537], ["F", "8f", 0.1092, 0.3981, 0.654]], "relaxed_in": "r²SCAN+rVV10", "starting_structure": "a measured one from the Crystallography Open Database"}, "values": {"electron_mass_mₑ": 26, "electron_masses_by_direction_mₑ": {"along c": 10, "normal to the bc plane": "over 50", "along b": "over 50"}, "electron_density_of_states_mass_mₑ": 20, "effective_density_of_conduction_states_at_300_K_per_cm3": 2.3e+21, "conduction_bottom_at": "zone-boundary point k = (0.5, 0.5, 0)", "distance_to_the_next_conduction_band_eV": 0.0, "hole_mass_mₑ": 11, "hole_masses_by_direction_mₑ": {"at 2° from the normal to the bc plane": 6.3, "along b": 11, "at 2° from c": 30}, "hole_density_of_states_mass_mₑ": 9.0, "effective_density_of_valence_states_at_300_K_per_cm3": 6.8e+20, "valence_top_at": "Γ", "distance_to_the_next_valence_band_eV": 0.0}, "ground_state": {"method": "r²SCAN+rVV10", "program": "dft", "energy_above_hull_meV_per_atom": 162, "magnetic_order": "none"}, "notes_on_the_results": {"notes": ["The conduction band comes within 0.02 eV of its bottom at Γ too.", "Electrons, whose edge lies at the zone-boundary point k = (0.5, 0.5, 0): 10.3 mₑ along c, 94 normal to the bc plane and 160 along b, with a harmonic mean of 26.4. Their band comes within 0.02 eV of that edge at Γ, where the gap counts as direct. Their density-of-states mass, with all bands and valleys, is 20.2 mₑ. At the edge's own wavevector, the next band lies 0.10 eV higher. Among the states within 0.1 eV of the edge, that vertical distance falls to zero.", "The remaining notes are on the crystal's structure and ground state.", "Its volume ends 6% smaller than in the measured structure from which it began. The calculation leaves out thermal and zero-point expansion."], "on_the_method": {"known_error": "We have no test on crystals of molecules or on bands as narrow as its electrons' and holes', whose masses depend strongly on the functional, and whose real carriers often hop as small polarons."}}, "run_times": {"this_property": ["r²SCAN+rVV10 single point with band energies, 6 runs (58 atoms, 18 k-points): from 6 s (bands at 1 k-point) to 44 s (bands at 320 k-points) on 16 vCPUs (AMD EPYC), summing to 2.3 min.", "BoltzTraP2, band interpolation and Boltzmann transport (58 atoms, 8 bands, 307 irreducible k-points): 5 s on 4 vCPUs (AMD EPYC).", "Together these used 37 vCPU-minutes."]}}